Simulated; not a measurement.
{"formula": "RuSbAs", "space_group": "P2_1/c", "property": "spin–orbit splittings at the band edges", "method": {"name": "r²SCAN with spin–orbit coupling", "program": "dft", "known_error": "In our tests on 11 semiconductors with no atom heavier than tellurium, r²SCAN's split-off energies were typically 5% under the measured ones (in Carrier and Wei, arXiv:cond-mat/0403409), while its gaps are usually too narrow, and its spin splittings have had only one test against measurement (Sakano et al., arXiv:1205.3005)."}, "notes": ["The bands, and so the gap, were made self-consistent with spin–orbit coupling, with no atom moved.", "The crystal has an inversion, which with time reversal keeps every level twofold, so no band's spins are split.", "Coordinates of k are in the reciprocal axes of the conventional cell."], "caution": "The crystal's structure or ground state is in some doubt; see the notes after the results.", "structure": {"cell": {"a": 6.205, "b": 6.464, "c": 6.505, "beta": 118.49}, "sites": [["Ru", "4e", 0.2368, 0.0066, 0.4916], ["Sb", "4e", 0.335, 0.6342, 0.6668], ["As", "4e", 0.1575, 0.1402, 0.8128]], "relaxed_in": "r²SCAN", "starting_structure": "a calculated one from the Alexandria database"}, "values": {"r²SCAN_gap_without_the_coupling_eV": 0.35, "r²SCAN_gap_with_the_coupling_eV": 0.37, "valence_top_at": "near k = (0, 0.48, 0)", "conduction_bottom_at": "near k = (0.51, 0, −0.27)", "valence_spin_splitting_meV": 0, "valence_spin_splitting_coefficient_α_eV_Å": 0, "conduction_spin_splitting_meV": 0, "conduction_spin_splitting_coefficient_α_eV_Å": 0}, "ground_state": {"method": "r²SCAN", "program": "dft", "energy_above_hull_meV_per_atom": 20, "magnetic_order": "none"}, "notes_on_the_results": {"notes": ["Without the coupling, neither edge is a threefold level that lies clear of the other bands, so no split-off energy is given.", "The remaining notes are on the crystal's structure and ground state.", "In r²SCAN, a gap as narrow as this crystal's is often half the real one, or less."]}, "run_times": {"this_property": ["r²SCAN+SOC single point with band energies (12 atoms, 72 k-points, with a search for the band edges over many further k-points): 17 s on 16 vCPUs (AMD EPYC)."]}}